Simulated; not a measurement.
{"formula": "Na2Cu2TeSe", "space_group": "P-6m2", "property": "effective masses", "method": {"name": "r²SCAN without spin–orbit coupling or phonons, as the bare bands' conductivity masses, averaged over each edge's carriers at 300 K", "program": "The DFT code and BoltzTraP2 26.3.1", "known_error": "Our tests don't cover masses that fail their checks, or that are from a gap under 0.1 eV."}, "notes": ["Carrier masses, by BoltzTraP2 on the DFT code's bands in r²SCAN without spin–orbit coupling, whose gap is 0.10 eV. They are averaged over the carriers in all of a band edge's valleys at 300 K, with one relaxation time. The figures in these notes are only a guide, and aren't given as values.", "Values are capped at 50 mₑ. A heavier mass is only rough, and the interpolation's noise can make it far too light.", "The remaining notes are on the crystal's structure and ground state.", "r²SCAN puts Cu's and Ag's filled d levels too high, so such a compound's gap is typically 0.6 to 1.1 eV too narrow, and can close."], "caution": "Some of these results are doubtful; see the notes after them.", "structure": {"cell": {"a": 4.261, "c": 8.367}, "sites": [["Na", "2g", 0, 0, 0.2383], ["Cu", "1c", "1/3", "2/3", 0], ["Cu", "1f", "2/3", "1/3", 0.5], ["Te", "1d", "1/3", "2/3", 0.5], ["Se", "1e", "2/3", "1/3", 0]], "relaxed_in": "r²SCAN", "starting_structure": "a calculated one from the Open Quantum Materials Database"}, "values": {"electron_mass_mₑ": null, "hole_mass_mₑ": null}, "ground_state": {"method": "r²SCAN", "program": "dft", "energy_above_hull_meV_per_atom": 47, "magnetic_order": "none"}, "notes_on_the_results": {"notes": ["Electrons, whose edge lies at Γ: 0.085 mₑ in the ab plane and 0.50 along c, with a harmonic mean of 0.12. Their density-of-states mass, with all bands and valleys, is 0.14 mₑ. At the edge's own wavevector, the next band lies 1.64 eV higher. Among the states within 0.1 eV of the edge, that vertical distance falls to about 1.58 eV.", "Holes, whose edge lies at Γ: 0.26 mₑ in the ab plane and 79 along c, with a harmonic mean of 0.39. Their density-of-states mass, with all bands and valleys, is 1.53 mₑ. Two bands meet at the edge, to within 5 meV.", "With a gap under 0.1 eV the masses are unsure, since a slight error in the levels could close it, or change a light mass greatly."]}, "run_times": {"this_property": ["r²SCAN single point with band energies, 4 runs (6 atoms, 405 k-points): from 14 s (bands at 42 k-points) to 17 s (bands at 82 k-points) on 4 vCPUs (Intel Xeon), summing to 61 s.", "r²SCAN single point with band energies, 2 runs (6 atoms, 405 k-points, bands at 320 k-points): 6 to 10 s each on 16 vCPUs.", "BoltzTraP2, band interpolation and Boltzmann transport (6 atoms, 3 bands, 310 irreducible k-points): 17 s on 4 vCPUs (Intel Xeon).", "Together these used 9.5 vCPU-minutes."]}}